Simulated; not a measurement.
{"formula": "LaTaO4", "space_group": "Cmc2_1", "property": "point defect", "of": {"defect": "Zr on La's site"}, "method": {"name": "r²SCAN supercell at one k-point, searched from several starting structures in PBEsol, relaxed in VASP, given its energies by single points in our DFT code, corrected for its size, and set against HSE06's band edges, with VASP's changes of energy in a larger supercell of 120 atoms", "program": "VASP 6.6.1 for the supercells' structures, with our DFT code for their energies, our DFT code for the band edges and the permittivity, and pydefect 0.10.1 for the correction", "known_error": "Twenty donors' levels were 0.15 eV from measured ones on average, but the seven deeper than 0.1 eV were 0.4 off and the worst 1.4; formation energies were 0.5 eV off for Schottky and Frenkel pairs, nearly all in halides, and a like calculation of neutral oxygen vacancies was 0.8 eV off; those tests had no larger supercell. All those tests but the oxygen vacancies' had VASP's energies for the supercells, and not our DFT code's. The cells weren't relaxed again in our DFT code, which would usually change the energies only slightly."}, "notes": ["Charges from +1 to −1 were calculated, in a supercell of 60 atoms whose images lie 9.5 Å apart. There, at one mean-value k-point, away from Γ, VASP relaxed 13 defect structures with PBEsol, and then, with r²SCAN, the best at each charge that the defect held. A relaxation stops, often at its first step in the second functional, once it is predicted to gain under 4 meV more in the first or 8 meV in the second, and that gain is counted. One that runs out of steps may have up to 50 meV left. The size correction (after Kumagai and Oba) uses a static permittivity of 27 to 67 by axis.", "Places off the site weren't searched at a charge of +1, and so small an ion may lie lower at one. Only the nearest neighbours are listed, so longer bonds may be left out. In such a compound of Ta, HSE06's gap may be too wide as well as too narrow, and the levels' depths err with it. The edges' error also passes into the formation energies of charged states, and of those with a shallow or localised carrier.", "The remaining notes are on the crystal's structure and ground state.", "In a wide-gap oxide of Ti, V, Nb, Ta, Mo or W, the gap in r²SCAN is typically 0 to 15% below the measured edge of absorption, by our tests."], "caution": "Some of these results are doubtful; see the notes after them.", "values": {"host_band_gap_eV": 4.91, "stable_charges": null, "transition_levels": [{"charges": "+1/0", "above_valence_band_eV": null, "below_conduction_band_eV": null}], "formation_energy_with_fermi_level_at_valence_band_top_eV": {"+1": -3.54, "0": null}, "formation_energy_with_fermi_level_in_mid_gap_eV": -1.08, "growth_for_these_energies": {"favours_the_defect": "most", "chemical_potentials_from_elements_at_0_K_eV": {"Zr": -2.42, "La": -3.5}, "in_equilibrium_with": ["elemental Ta", "solid ZrO₂ from the Materials Project", "solid LaZrTa₃O₁₁ from the Materials Project"]}, "unpaired_electrons": {"+1": 0, "0": 1}}, "structure": {"cell": {"a": 3.952, "b": 14.707, "c": 5.649}, "sites": [["La", "4a", 0, 0.1712, 0], ["Ta", "4a", 0, 0.4148, 0.0473], ["O", "4a", 0, 0.0865, 0.5801], ["O", "4a", 0, 0.301, 0.2536], ["O", "4a", 0, 0.3367, 0.7804], ["O", "4a", 0, 0.4692, 0.3901]], "relaxed_in": "r²SCAN", "starting_structure": "a measured one from the Crystallography Open Database"}, "ground_state": {"method": "r²SCAN", "program": "our DFT code", "energy_above_hull_meV_per_atom": 0, "magnetic_order": "none"}, "notes_on_the_results": {"notes": ["The perfect crystal gains by a distortion that a defect or a carrier set off in another calculation, so it is probably unstable at 0 K, and these numbers are for the undistorted form.", "Aligned by the mean electrostatic potential, HSE06's valence-band top lies 0.69 eV below r²SCAN's, and its conduction-band bottom 0.35 eV above r²SCAN's, whose gap is 3.87 eV with the supercell's settings. These values leave out spin–orbit coupling, which narrows the ground state's gap by 0.05 eV. Unless it is said below, a deep level stays put while those edges move, so its depth changes by that edge's shift.", "The formation energies and levels are from single points in our DFT code with r²SCAN, at the same k-point, on the structures that VASP relaxed: the perfect cell's and the defect's at a charge of +1, and also as the trapped electron distorts it. The elements' energies are our DFT code's too, as the chemical potentials are. The structures, the spins, the orbitals that decide which states count, the changes in the larger supercell and the relaxation that follows a capture are VASP's. So are r²SCAN's own gap and band edges above.", "With r²SCAN, VASP also relaxed the states that are stable or nearly so in a larger supercell, of 120 atoms whose images lie 12.3 Å apart, and corrected them likewise. That changed their energies by −0.13 eV at +1. The results include those changes, while the structures, the relaxation that follows a capture and the energy of any state that wasn't run there are the first cell's. Counting from the valence-band top, the first cell alone gave (+1/0) at 4.61 eV. Not all of that is settled. A still larger cell might move the formation energy by up to as much again, either way.", "Not every state passed its checks in the larger supercell: at a charge of 0, a carrier that was held in the first cell didn't stay localised there (in the form with the electron trapped). So that cell gives no settled energy at a charge of 0. Any figure for a trapped electron that failed has the first cell's binding, and is only rough. That leaves the list of stable charges and the level (+1/0) unsettled.", "The structure changes from the first supercell to the larger, by about 0.4 Å at a charge of +1. So the energy at such a charge is that of the new form, while any structure that is described for it is the first cell's, which a larger crystal may not have.", "It isn't known whether the defect can turn negative.", "At a charge of +1, it has 6 O at 1.99 to 2.25 Å, where La had 7 O at 2.39 to 2.73 Å (of which 1 O is now 3.39 Å away), and lies 0.6 Å off the site. At a charge of 0 the defect has the localised electron. 46% of its orbital is on one Ta, with 24% in all on three more Ta nearby. The first Ta's 6 bonds to O, of 1.89 to 2.06 Å, change by between −0.01 and +0.07 Å.", "The following capture's numbers are only for information, and aren't settled, since the energy of one of its two charges isn't. At a charge of 0 the defect can capture a hole from the valence-band top, which frees 4.61 eV. Its luminescence isn't settled, since no structure was found in which the atoms are at rest and the carrier is still tightly trapped in the same way.", "Where Zr has a partly filled d or f shell, its levels are less sure, since r²SCAN misplaces such a shell. At a charge of −1 the extra electrons spread widely from each of the search's usual starting structures that settled in PBEsol, whose conduction band lies too low. So four distorted starting structures were relaxed again at a k-point where that band lies 0.11 eV higher. None gave a settled structure with those electrons localised in the gap. A DX centre isn't ruled out.", "At a charge of 0 the electron is loosely trapped. In our tests such ones came out up to 1.1 eV deeper than in HSE06, so that charge's energy and levels aren't settled.", "These numbers aren't settled, and are only for information. The charges that came out stable are +1 and 0. With the Fermi level at the valence-band top, the formation energy came out at 1.07 eV at a charge of 0. A localised carrier's energy is from an orbital of the distorted cell without it, and moves with its band edge from r²SCAN to HSE06. Counted from the valence-band top, the runs put the level (+1/0) at 4.61 eV.", "O₂ is taken as no richer than at 1000 K and 1 bar, and all else is at 0 K. With the Fermi level less than 3.54 eV above the valence-band top its energy is below zero, so it would form until it had pushed the Fermi level back.", "Another form of this crystal is 5 meV per atom lower, so this one may be unstable to a distortion that this supercell can't hold."]}, "run_times": {"this_property": ["Our DFT code, HSE06 single point with band energies (12 atoms, 36 k-points, bands at 6 k-points): 65 s on 16 vCPUs (AMD EPYC).", "Our DFT code, r²SCAN single point with band energies, 2 runs (12 atoms, 135 k-points): 10 s (bands at 4 k-points) and 17 s (bands at 15 k-points) on 4 vCPUs.", "Our DFT code, r²SCAN DFPT Γ-point phonons, permittivity and Born charges with their ground state (12 atoms, 48 k-points, further k-points of its own for the field's response): 23 s on 16 vCPUs (AMD EPYC).", "pydefect, finite-size charge corrections, 23 runs: 2 to 7 s each on 4 vCPUs, summing to 66 s.", "Our DFT code, r²SCAN single point, 3 runs (60 atoms, 1 k-point): from 23 s (charged cell) to 36 s on 4 vCPUs (Intel Xeon), summing to 85 s.", "Its runs, timed or not, include those on the perfect crystal, and any on an element, but not those behind its hull of competing phases."]}}